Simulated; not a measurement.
{"subject": "Diffusion of one H adatom on W(100)", "series": ["Adatoms on W(100), in which the adatom changes", "H adatoms on metals' bcc (100) faces, in which the substrate's metal changes"], "substrate": "The cell has W₉₆ and one adatom, in 12.65 × 12.65 Å at 90°, and is 23.4 Å high. It was cut from the bcc crystal (a = 3.162 Å in r²SCAN+rVV10), and its lowest 32 atoms are held. The clean slab was relaxed in each semilocal method, also from one random shake, after which it distorted by up to 0.27 Å in r²SCAN+rVV10 (which lowers the cell by 1.60 eV). Each method keeps its own lowest structure, and the others' began from r²SCAN+rVV10's. No other reconstruction was tried, whatever the real face does.", "method": {"r²SCAN+rVV10": "Plane-wave PAW in the DFT code, with a cutoff of 510 eV (the middle of a smooth one), 3 × 3 k-points centred on Γ, Gaussian smearing of 0.15 eV extrapolated to zero, and a dipole correction. Sites and saddles were run without spin, unless a test of each found a lower magnetic state. Each site and saddle is converged to 0.03 eV/Å on DFT's own forces, and each saddle's DFT curvature along its path is negative or nearly zero, unless a doubt says otherwise. Forces had an SCF tolerance of 1e-6 eV an atom, which is looser than the default. Each energy had the default, and the program's search for lower electronic states. In a magnetic slab that search keeps the order of the slab's moments.", "PBEsol": "Converged in the same way at its own lattice constant (-0.2%), with a cutoff of 510 eV. r²SCAN+rVV10's points didn't give its barriers, so it had a search of its own, from those paths.", "RPBE": "Converged in the same way at its own lattice constant (+1.1%), with a cutoff of 510 eV. Its points began at r²SCAN+rVV10's, and it had no search of its own for other sites or paths.", "search": "The learned potential PET-MAD-S v1.6.0, corrected to this case's 18 r²SCAN+rVV10 points, proposed the structures. From 9 unlike places it found 2 sites and traced 2 paths between sites. Exchange with the surface's atoms isn't covered. Every energy here is DFT's, but which sites a saddle joins, and the stability of each point in other directions, rest on that corrected potential.", "left_out": "The energies have no zero-point or thermal part, and no spin–orbit coupling. The cell is neutral, and the surface has no defects but those named."}, "known_errors": ["Against 87 measured barriers on flat faces, mostly of metals, r²SCAN+rVV10's median error is 26% (0.08 eV), more often too high than too low, which misses our mark of 20%. Between cases that share an adatom or a substrate and differ by over 0.1 eV, it has the right order in 169 of 186 pairs, with a mean error of 47% of the mean difference. The measurements have errors too, and those of different laboratories sometimes differ severalfold. On the 67 that all three have, the median errors are 25% in r²SCAN+rVV10, 26% in PBEsol and 19% in RPBE.", "Against 26 measured adsorption energies of metal atoms, nearly all on metals, r²SCAN+rVV10's median error is 26% (0.53 eV; always guessing the measured median gives 15%), and it binds too strongly in 21. That misses our mark of 10%.", "A harder search from other starts, begun on another potential, was made for 24 random cases of this sort. It changed none of 31 barriers by over 0.03 eV, and 2 more had a value in only one of the searches. Rearranged structures are only met by chance, and it met one over 0.1 eV below the usual search's lowest in 1 of those cases. In one its lowest site was 1.6 eV (20%) higher.", "In 15 random cases on flat metals, two more layers with a finer k-mesh and more vacuum changed barriers by a mean of 0.01 eV (2% of their mean size) and at most 0.03 eV, and adsorption energies by a mean of 0.04 eV (1% or less of their mean size) and at most 0.14 eV. In 1 case the larger cell gave no barrier. In one more the two cells' lowest sites were unlike structures, 2.8 eV apart.", "In 11 random cases on flat metals, a wider cell changed barriers by a mean of 0.01 eV (3% of their mean size) and at most 0.07 eV, and adsorption energies by a mean of 0.04 eV (1% of their mean size) and at most 0.11 eV. In one more the two cells' lowest sites were unlike structures, 1.1 eV apart."], "meanings": "An adsorption energy is from the clean slab and the free atom, and is negative where the atom binds. A barrier for hopping is the highest saddle on the lowest route that was found from the adatom's lowest site to a copy of it, less that site's energy. A structure counts as rearranged, and not as a site, if an atom of the slab has left its place, or if the adatom lies over 2 Å below where it would touch the slab from above (by covalent radii).", "doubts": ["Some of these results are doubtful; see the notes after them."], "energies_eV": {"barrier for hopping, in the easiest direction": {"r²SCAN+rVV10": 0.425, "PBEsol": 0.421, "RPBE": 0.41}, "barrier for hopping, in any other direction": {"r²SCAN+rVV10": 0.643, "PBEsol": 0.523, "RPBE": 0.638}, "adsorption energy": {"r²SCAN+rVV10": -3.364, "PBEsol": -3.314, "RPBE": -3.09}}, "agreement_between_methods": ["The barrier for hopping spans 0.015 eV among these 3 methods, or 4% of their mean size.", "The adsorption energy spans 0.274 eV among these 3 methods, or 8% of their mean size.", "They agree on the sign of each energy that more than one of them gives."], "rates_per_second": {"about": "At 25, 100, 250 and 400 °C, for crossing one copy of that saddle from the site that its barrier counts from, by transition-state theory with no tunnelling or recrossing. Every method takes r²SCAN+rVV10's prefactors, which treat the adatom alone, on a held slab, as a quantum harmonic oscillator. The prefactors haven't been checked against measurements, and an error of 0.1 eV in a barrier changes a rate 49-fold at 25 °C and 5.6-fold at 400 °C.", "hopping, in the easiest direction": {"prefactor": "6.3e13, 5.2e13, 4.3e13, 4.0e13 (from vibrations of 14.0, 32.6 and 39.2 THz at the site, and 10.1 and 48.2 THz across the saddle)", "r²SCAN+rVV10": "4.2e6, 9.4e7, 3.5e9, 2.7e10", "PBEsol": "4.8e6, 1.1e8, 3.8e9, 2.9e10", "RPBE": "7.4e6, 1.5e8, 4.9e9, 3.4e10", "fastest_over_slowest": "1.8, 1.6, 1.4, 1.3"}, "hopping, in any other direction": {"prefactor": "9.0e13, 6.9e13, 5.5e13, 5.0e13 (from vibrations of 14.0, 32.6 and 39.2 THz at the site, and 9.3 and 44.9 THz across the saddle)", "r²SCAN+rVV10": "1.2e3, 1.4e5, 3.5e7, 7.6e8", "PBEsol": "1.3e5, 6.0e6, 5.0e8, 6.0e9", "RPBE": "1.5e3, 1.7e5, 3.9e7, 8.3e8", "fastest_over_slowest": "1.1e2, 42, 14, 7.9"}}, "routes_in_r²SCAN+rVV10": {"barrier for hopping, in the easiest direction": "On the corrected potential the route has 2 moves, of 2.2 and 2.2 Å, and advances by (3.2, 3.2) Å.", "barrier for hopping, in any other direction": "On the corrected potential the route has 2 moves, of 2.3 and 2.3 Å, and advances by (-3.2, 3.2) Å."}, "sites_and_saddles_in_r²SCAN+rVV10": {"lowest site": {"place": "a bridge", "nearest_neighbours_A": "2 W at 1.91", "height_over_the_clean_slab's_outermost_atom_A": 1.43, "most_displaced_atom_of_the_slab": "W, by 0.10 Å", "adatom's_Bader_charge_e": -0.49, "adatom's_Hirshfeld_moment_muB": 0.0, "cell's_moment_muB": 13.45, "change_in_the_work_function_eV": 0.01, "atoms_around_the_adatom_A": "H 0.00 0.00 0.00; W -0.14 -1.32 -1.37; W 0.14 1.32 -1.37; W -1.61 0.01 -2.91; W 1.61 -0.01 -2.91; W -2.98 -1.79 -1.42; W 2.99 1.79 -1.42; W -3.35 1.78 -1.43; W 3.35 -1.78 -1.43"}, "saddle of the hop in the easiest direction": {"energy_over_the_lowest_site_eV": 0.425, "place": "0.6 Å from a fourfold hollow", "nearest_neighbours_A": "1 W at 1.81", "height_over_the_clean_slab's_outermost_atom_A": 1.53, "most_displaced_atom_of_the_slab": "W, by 0.06 Å", "adatom's_Bader_charge_e": -0.43, "adatom's_Hirshfeld_moment_muB": 0.0, "cell's_moment_muB": 13.46, "change_in_the_work_function_eV": 0.01, "adatom's_rough_share_of_the_motion_along_the_path": 0.87, "atoms_around_the_adatom_A": "H 0.00 0.00 0.00; W 0.73 -0.73 -1.49; W -1.99 -1.11 -1.50; W 1.10 1.99 -1.50; W -0.67 0.67 -3.04; W -2.42 2.42 -1.54; W 2.54 0.62 -3.01; W -0.62 -2.54 -3.01"}, "saddle of the hop in another direction": {"energy_over_the_lowest_site_eV": 0.643, "place": "0.8 Å from a bridge", "nearest_neighbours_A": "1 W at 1.82", "height_over_the_clean_slab's_outermost_atom_A": 1.35, "most_displaced_atom_of_the_slab": "W, by 0.14 Å", "adatom's_Bader_charge_e": -0.46, "adatom's_Hirshfeld_moment_muB": 0.0, "cell's_moment_muB": 0.22, "change_in_the_work_function_eV": -0.01, "adatom's_rough_share_of_the_motion_along_the_path": 0.93, "atoms_around_the_adatom_A": "H 0.00 0.00 0.00; W 1.19 0.44 -1.31; W -2.12 0.81 -1.34; W 0.94 -2.31 -1.33; W -0.47 -0.95 -2.87; W -0.40 2.19 -2.84; W -1.90 -2.76 -1.36; W 2.73 -0.98 -2.82"}}, "in_the_other_searches": {"PBEsol": {"lowest site": {"place": "a bridge", "nearest_neighbours_A": "2 W at 1.91", "size_of_the_adatom's_moment_muB": 0.0}, "saddle of the easiest hop": {"place": "0.4 Å from a fourfold hollow", "nearest_neighbours_A": "1 W at 1.84", "size_of_the_adatom's_moment_muB": 0.0}}}, "clean_surface": {"work_function_eV": {"r²SCAN+rVV10": 4.43, "PBEsol": 4.42, "RPBE": 4.17}, "top_layer's_d_band_centre_from_the_Fermi_level_eV": {"r²SCAN+rVV10": {"W": 0.11}}, "largest_Hirshfeld_moment_of_an_atom_muB": {"r²SCAN+rVV10": 0.46, "PBEsol": 0.0, "RPBE": 0.0}}, "free_atom": {"moment_muB": {"r²SCAN+rVV10": 1.0, "PBEsol": 1.0, "RPBE": 1.0}}, "notes_on_the_results": {"doubts": ["The separate search in PBEsol gave a lower barrier for hopping in any other direction. Its saddle isn't quite r²SCAN+rVV10's, so the difference may be a missed path's, and not the functional's.", "For the clean slab, the program warned in r²SCAN+rVV10 that a lower electronic state was seen but not reached.", "The clean slab is magnetic in r²SCAN+rVV10 (up to 0.46 μB on an atom), but not in PBEsol and RPBE. That magnetism may be an error of the functional, which its values then carry."]}, "run_times": ["r²SCAN+rVV10 relaxation of a bulk metal in the DFT code (1 atoms): 9 s on 8 vCPUs (AMD EPYC).", "r²SCAN+rVV10 relaxation of a clean slab (96 atoms): 1,709 s on 16 vCPUs (AMD EPYC).", "search for sites and paths on the learned potential PET-MAD-S v1.6.0 (97 atoms): 147 s on 8 vCPUs (AMD EPYC).", "r²SCAN+rVV10 single points that steer the search in the DFT code, 4 runs (97 atoms): 158 to 545 s each on 16 vCPUs (AMD EPYC, Intel Xeon, Intel Xeon 6975P-C).", "search for sites and paths on the learned potential PET-MAD-S v1.6.0, corrected to the DFT points so far, 6 runs (97 atoms): 142 to 1,130 s each on 8 vCPUs (AMD EPYC, Intel Xeon).", "r²SCAN+rVV10 points that settle a minimum, and its search for lower states, in the DFT code (97 atoms): 9,499 s on 16 vCPUs (AMD EPYC).", "r²SCAN+rVV10 points that settle a saddle, and its search for lower states, in the DFT code, 2 runs (97 atoms): 397 to 417 s each on one H100.", "r²SCAN+rVV10 single point of a clean slab, with the search for lower states, in the DFT code (96 atoms): 168 s on one H100.", "r²SCAN+rVV10 states of a free atom in the DFT code (1 atoms): 43 s on 8 vCPUs (AMD EPYC).", "r²SCAN+rVV10 single points for the adatom's vibrations in the DFT code (97 atoms): 1,556 s on 16 vCPUs (Intel Xeon 6975P-C).", "r²SCAN+rVV10 single points for the adatom's vibrations in the DFT code, 2 runs (97 atoms): 53 to 70 s each on one H100.", "PBEsol relaxation of a bulk metal in the DFT code (1 atoms): 8 s on 8 vCPUs (AMD EPYC).", "PBEsol relaxation of a clean slab, 2 runs (96 atoms): 51 to 537 s each on 16 vCPUs (AMD EPYC).", "PBEsol single point of a clean slab, with the search for lower states, in the DFT code (96 atoms): 2,981 s on 16 vCPUs (Intel Xeon).", "PBEsol states of a free atom in the DFT code (1 atoms): 8 s on 8 vCPUs (AMD EPYC).", "PBEsol points that settle a minimum, and its search for lower states, in the DFT code (97 atoms): 1,382 s on 16 vCPUs (Intel Xeon 6975P-C).", "PBEsol points that settle a saddle, and its search for lower states, in the DFT code, 3 runs (97 atoms): 26 to 56 s each on one H100.", "PBEsol single points that steer the search in the DFT code, 3 runs (97 atoms): 15 to 18 s each on one H100.", "RPBE relaxation of a bulk metal in the DFT code (1 atoms): 7 s on 8 vCPUs (AMD EPYC).", "RPBE relaxation of a clean slab, 2 runs (96 atoms): 40 to 506 s each on 16 vCPUs (AMD EPYC).", "RPBE single point of a clean slab, with the search for lower states, in the DFT code (96 atoms): 1,370 s on 16 vCPUs (AMD EPYC 9755).", "RPBE states of a free atom in the DFT code (1 atoms): 10 s on 8 vCPUs (AMD EPYC).", "RPBE points that settle a minimum, and its search for lower states, in the DFT code (97 atoms): 1,009 s on 16 vCPUs (AMD EPYC 9755).", "RPBE points that settle a saddle, and its search for lower states, in the DFT code, 2 runs (97 atoms): 65 to 79 s each on one H100."]}